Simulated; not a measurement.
{"step": "SiI2OCH(CH3)2* → SiIOCH(CH3)2* + I*", "face": "C54-TiSi₂(111)", "about": "Part of a network of reactions for the thermal atomic layer deposition of TiSi2 on itself. The slab was cut from the crystal at rev-vdW-DF2's lattice (a = 4.805, b = 8.267, c = 8.541 Å), and is 6.9 Å thick, with its lowest 42% of atoms held and Si outermost. In rev-vdW-DF2 it had the lowest surface energy of 26 endings of 9 low-index faces that aren't polar, each in its smallest cell, at chemical potentials midway between those of the film's equilibria with its two neighbouring solids. In rev-vdW-DF2's tests of this slab with Cl, CO and an adatom, a finer k-mesh than the energies' moved an energy of adsorption by up to 0.01 eV (1.1%), a wider cell (where the site was the same) by 0.006 eV (0.5%), and more held layers by 0.04 eV (3.5%), where the percentages are of those energies' mean size. The film is taken to be this form of the crystal, though it may grow in another, or be amorphous.", "method": "Plane-wave PAW DFT in our DFT code. rev-vdW-DF2 made the structures and vibrations, from starts that learned potentials proposed, and r²SCAN+rVV10, optB88-vdW and RPBE are single points on those structures. optB88-vdW is close kin to rev-vdW-DF2, so their agreement shows little, and RPBE has no dispersion, so it binds large fragments too weakly. A star marks what is adsorbed. Each fragment is alone in its cell on a clean face, where a film that grows is crowded and rough. Energies are electronic, with no zero-point energy unless they say so. The slab is Ti24Si48, with its lowest 30 atoms held, in a cell of 1.36 nm² by 25 Å, with a dipole correction. Its k-mesh is 2×2 shifted for structures and 3×3 for energies, which are extrapolated from a Gaussian smearing of 0.2 eV. Each energy had a search for lower electronic states. rev-vdW-DF2's also tested for a magnet, and the other methods have spin only where it found one. Wavenumbers are with the slab held still, so by the reduced mass the stretch of a bond to one of its atoms is too low, by up to about half where that atom is much the lighter. Reactants and products are each at their lowest found, and apart, from runs that aren't among those timed here. Atoms count as bonded within 1.22 times the sum of their covalent radii plus 0.1 Å, and hollows of different stacking aren't told apart.", "search": "The learned potential PET-MAD began 18 scans and 40 guesses with the bonds half made, and refined the lowest, which it also tried at 24 other places. Another learned potential climbed from 32 copies of the lowest tops. DFT tried 4 of the lowest paths, and a lower one may exist. Moves between sites and conformers are taken to be faster than the step. One calculator jumped between all these structures, which is the likely cause of any warning on its trajectory's energy.", "known_errors": ["Against 15 barriers of small molecules on Ru, Rh, Ir and NiAl, derived from measurements (three are those of functionals that match molecular beams, one of them RPBE), the mean absolute error was 0.41 eV (46% of the mean size) in rev-vdW-DF2, 0.50 (55%) in r²SCAN+rVV10, 0.35 (39%) in optB88-vdW and 0.16 (18%) in RPBE. On average rev-vdW-DF2 put the 7 from the gas 0.56 eV (77%) too low, the 5 splittings on the surface 0.29 eV (31%) too low and the 3 recombinations 0.28 eV (22%) too high. In rev-vdW-DF2, 29 differences between them of over 0.2 eV (0.87 on average) were 58% off, and 86% had the right sign. So rev-vdW-DF2 missed our pass mark (0.2 eV and 25%, with differences under 50% off and 85% right in sign). RPBE met it. Trends between faces are barely tested. No measured case had a halogen, a precursor or a large ligand, or was on Mo or a silicide.", "A random 162 steps were searched again on PET-MAD alone, about three times as hard and from another seed. In rev-vdW-DF2 its top was over 0.1 eV lower (about 14% of a typical barrier) in 24, and that much higher in 11. Only 10 of the lower ones were converged saddles that lead to the products, and those were at most 0.5 eV lower.", "As a test of the program alone, VASP made r²SCAN+rVV10 single points on the same structures for 1099 steps of smaller fragments without spin. Its barriers differed from our DFT code's by a mean 0.004 eV (0.6% of their mean size), and by at most 0.03."], "outcome": "The top is a saddle that was converged on DFT's forces, with a negative curvature along its mode. DFT relaxations from its two sides gave the structures before and after it. Those could stop at 0.05 eV/Å, so either may be a shelf and no true minimum.", "top_above_the_reactants_eV": {"rev-vdW-DF2": 0.15, "r²SCAN+rVV10": 0.16, "optB88-vdW": 0.14, "RPBE": -0.06, "range": "0.22 eV, 173% of their mean size (0.02 eV without RPBE)"}, "reaction_energy_eV": {"rev-vdW-DF2": -0.04, "r²SCAN+rVV10": -0.03, "optB88-vdW": 0.02, "RPBE": -0.22, "range": "0.24 eV, of values near zero (0.06 eV without RPBE)", "signs": "too near zero to tell"}, "rates": {"about": "By transition-state theory, at kT/h over the highest in free energy of the top and the two sides, with no tunnelling, diffusion or count of equivalent paths. Where two fragments meet, a constant is per site, and is to be multiplied by both coverages. The adsorbate's atoms vibrate harmonically on a rigid slab, with imaginary modes and those under 50 cm⁻¹ raised to that, which understates the entropy of what is loosely bound.", "°C": [200, 300, 400], "forward": {"rev-vdW-DF2_zero_point_change_to_the_top_eV": 0.0, "rev-vdW-DF2_prefactor_over_the_top_at_300_°C_per_s": "6.4e+12", "log10_rate_constant_per_s": {"rev-vdW-DF2": [11.2, 11.5, 11.7], "r²SCAN+rVV10": [11.1, 11.4, 11.7], "optB88-vdW": [11.3, 11.6, 11.8], "RPBE": [13.0, 13.1, 13.1], "range": [1.9, 1.7, 1.4], "range_without_RPBE": [0.2, 0.2, 0.1]}}, "backward": {"rev-vdW-DF2_zero_point_change_to_the_top_eV": 0.0, "rev-vdW-DF2_prefactor_over_the_top_at_300_°C_per_s": "1.2e+12", "log10_rate_constant_per_s": {"rev-vdW-DF2": [10.1, 10.5, 10.7], "r²SCAN+rVV10": [10.1, 10.5, 10.7], "optB88-vdW": [10.8, 11.0, 11.2], "RPBE": [9.9, 10.4, 10.8], "range": [0.9, 0.6, 0.5], "range_without_RPBE": [0.7, 0.5, 0.5]}}}, "in_rev-vdW-DF2": {"apart": {"SiI2OCH(CH3)2*": "O to 1 Si; Si to 1 Si and 1 Ti", "SiIOCH(CH3)2*": "Si to 2 Si and 1 Ti", "I*": "I to 1 Si and 1 Ti"}, "along_the_path": {"before": {"eV_against_the_top_on_the_structures_mesh": -0.05, "parting_Si12–I13_Å": 2.68, "bonded": "Si to 1 Si and 1 Ti; I to 1 Si"}, "top": {"eV_against_the_top_on_the_structures_mesh": 0.0, "parting_Si12–I13_Å": 3.23, "bonded": "Si to 1 Si and 1 Ti; I to 1 Si"}, "after": {"eV_against_the_top_on_the_structures_mesh": -0.14, "parting_Si12–I13_Å": 4.4, "bonded": "Si to 1 Si and 1 Ti; I to 1 Si and 1 Ti"}}, "at_the_top": {"bonds_to_the_slab_Å": {"Si12–Ti(s)": [2.48], "Si12–Si(s)": [2.66], "I13–Si(s)": [2.65]}, "own_bonds_Å": {"C1–C5": 1.52, "C5–C7": 1.52, "C5–O11": 1.45, "O11–Si12": 1.63, "Si12–I14": 2.53}, "bader_charge_e": -0.5, "bader_charges_e": {"C1": 0.03, "C5": 0.47, "C7": 0.03, "O11": -1.36, "Si12": 1.18, "I13": -0.42, "I14": -0.46}, "work_function_eV": {"clean": 4.68, "with_it": 4.63}, "d_band_centre_of_the_bonded_atoms_when_clean_eV": 1.13, "largest_move_of_a_slab_atom_Å": 0.21, "wavenumbers_cm-1": "25i 20 21 34 46 57 65 71 88 104 139 175 218 232 276 337 358 425 455 677 867 906 919 1006 1085 1123 1156 1314 1317 1350 1365 1426 1430 1440 1452 2923 2936 2941 3005 3012 3018 3024", "structure_Å": "C1 0.00 0.00 3.83; H2 0.32 -0.78 3.12; H3 0.67 0.87 3.72; H4 0.10 -0.40 4.85; C5 -1.44 0.40 3.55; H6 -1.75 1.20 4.25; C7 -2.41 -0.77 3.63; H8 -2.13 -1.54 2.90; H9 -3.44 -0.44 3.41; H10 -2.40 -1.21 4.64; O11 -1.48 0.94 2.21; Si12 -2.29 2.15 1.47; I13 -0.29 4.41 2.64; I14 -4.05 2.98 3.08; Ti(s) -2.37 2.57 -0.97; Si(s) -4.06 0.87 -0.03; Si(s) -1.07 4.60 0.11"}}, "notes": ["In RPBE the top lies below the reactants or the products, so the barrier is only the rise to the higher of those."], "run_times": ["a search for a fragment's poses with the learned potential PET-MAD (86 atoms): 863 s on 16 vCPUs (Intel Xeon).", "a search for a step's saddles with the learned potential PET-MAD (86 atoms): 767 s on 16 vCPUs (AMD EPYC).", "rev-vdW-DF2 search for a saddle and its ends in our DFT code, with the learned potential PET-MAD choosing the steps, 2 runs (86 atoms): 632 to 835 s each on 16 vCPUs (AMD EPYC, Intel Xeon).", "rev-vdW-DF2 relaxation of a slab in our DFT code (72 atoms): 25 s on 16 vCPUs (AMD EPYC).", "rev-vdW-DF2 single point on a slab in our DFT code, with a search for lower electronic states, 3 runs (72 to 86 atoms): 14 to 595 s each on 16 vCPUs (AMD EPYC, Intel Xeon).", "r²SCAN+rVV10 single point on a slab in our DFT code, with a search for lower electronic states, 2 runs (72 to 86 atoms): 85 to 195 s each on 16 vCPUs (AMD EPYC, Intel Xeon).", "optB88-vdW single point on a slab in our DFT code, with a search for lower electronic states, 2 runs (72 to 86 atoms): 27 to 48 s each on 16 vCPUs (AMD EPYC).", "RPBE single point on a slab in our DFT code, with a search for lower electronic states, 2 runs (72 to 86 atoms): 19 to 87 s each on 16 vCPUs (AMD EPYC, Intel Xeon).", "searches for saddles and their ends with a learned potential, and not DFT (86 atoms): 8 s on one shared H100.", "rev-vdW-DF2 force constants of an adsorbate by finite differences in our DFT code, 3 runs (86 atoms): 464 to 1,102 s each on 16 vCPUs (AMD EPYC, Intel Xeon)."]}